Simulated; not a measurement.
{"property": "migration barrier of a dopant or an impurity", "host": "Sc2O3", "host_structure": "bixbyite", "guest": "Cu", "defect": "interstitial Cu", "charge": 1, "unpaired_electrons": 0, "choice_of_charge": "A rough first look in r²SCAN tried the charges +2, +1 and 0. This one was taken as the lowest of those over part of the gap. It needn't be the stable one at a given Fermi level.", "definition": "The highest point of the lowest path that was found on which the guest can travel without end in at least one direction, counted from the defect's lowest form (a form is a relaxed local minimum), at a fixed charge and spin. As for diffusion in equilibrium, the path needn't pass through that form, though a guest that starts there has to get out of it first. The guest may take a host atom's site while that atom stays beside it (within 3.3 Å for the lowest form, unless the path has a lower one, and about 4.7 Å on the way, or 0.3 Å more in the larger cell). It leaves out the energy to form the defect, and any trapping at others.", "method": "Plane-wave PAW DFT in our DFT code, on the host's r²SCAN lattice, with the supercell fixed and all atoms free. Forms were relaxed from many starts and joined by climbing-image elastic bands, in r²SCAN at 420 eV, in 80 sites with one mean-value k-point. The search then went on from its low forms and hops in 320 sites with the Γ point. In all it took 94 relaxations and 47 bands in r²SCAN. r²SCAN's barrier is from single points on the deciding structures, at 520 eV with one mean-value k-point. HSE06's adds to each of those the change from r²SCAN to HSE06 in the 80-site cell, where both relaxed the forms and the bands. HSE06 had no search of its own. The barrier has no spin polarisation. Single points at 420 eV, with the searches' k-points, then tested the lowest form and the highest saddle against r²SCAN's triplet and, if that lay under 2.5 eV above, against a start with opposite spins. Warnings about magnetism can come from those. A charged cell has a uniform background, and no correction, which would nearly cancel in a barrier. There is no zero-point, thermal, spin–orbit or added dispersion term.", "known_errors": "Against measured barriers of interstitials, r²SCAN missed 13 in covalent semiconductors, mostly silicon, by 0.11 eV on average (at worst 0.75 too low); 5 of H, Li and He in TiO₂, SnO₂ and In₂O₃ by 0.42 eV on average (at worst 1.15 too low); and 10 loosely measured ones, most in nitrides, by 0.43 eV on average (at worst 1.15 too low). HSE06 did about as well. None was of a halogen or in HfO₂, ZrO₂ or Al₂O₃, and a measured barrier can include trapping or be along a harder direction. The search can miss a lower form or path. A second one, with other random starts and twice the effort, moved 3 of 97 barriers by over 0.1 eV. VASP, on the same structures, came within 0.02 eV of 18 r²SCAN barriers of closed-shell defects in hosts with a gap, on average, and 0.11 at worst.", "migration_barrier_eV": {"r2SCAN": 0.15, "HSE06": 0.22}, "r2SCAN_barrier_is_for_travel": "in all three dimensions", "directions": {"about": "These are r²SCAN's as relaxed, and those by extent count from form A. Directions and planes are in the conventional cell, and stand for their equivalents, which together may span more dimensions than one path does. All but the lowest had a lighter search, and so are upper bounds.", "r2SCAN_barriers_by_extent_of_travel_eV": {"in all three dimensions": 0.15}}, "path": {"about": "Structures and energies here are r²SCAN's as relaxed, before the final single points, and energies count from form A. A letter stands for all of a form's copies by symmetry, and a hop may be taken either way. Up to five of the lowest forms are listed, with those on the path. Other atoms than those named may lie well off their sites.", "forms": {"A": {"r2SCAN_energy_eV": 0.0, "is": "Cu between the sites. Nearest to the guest are 3 O at 2.02 Å, 3 O at 2.41 Å and 3 Sc at 2.48 to 2.49 Å."}, "B": {"r2SCAN_energy_eV": 0.03, "is": "Cu between the sites. Nearest to the guest are 3 O at 1.85 to 1.90 Å."}, "C": {"r2SCAN_energy_eV": 0.08, "is": "Cu between the sites. Nearest to the guest are 6 O at 2.17 to 2.26 Å and 4 Sc at 2.45 to 2.51 Å."}}, "hops": [{"hop": 1, "between": ["A", "C"], "largest_moves": "Cu by 1.7 Å", "r2SCAN_energies_along_it_eV": [0.0, 0.06, 0.15, 0.1, 0.08]}, {"hop": 2, "between": ["B", "C"], "largest_moves": "Cu by 1.3 Å", "r2SCAN_energies_along_it_eV": [0.03, 0.08, 0.15, 0.12, 0.08], "is_the_highest": true}, {"hop": 3, "between": ["B", "B"], "largest_moves": "Cu by 1.4 Å", "r2SCAN_energies_along_it_eV": [0.03, 0.08, 0.12, 0.08, 0.03]}], "a_sequence_of_hops_that_repeats": [1, 2, 3, 2, 1], "at_the_highest_saddle": "Nearest to the guest are 3 O at 1.94 to 2.00 Å and 1 Sc at 2.38 Å."}, "r2SCAN_as_relaxed_by_sites_in_the_supercell_eV": {"80": 0.18, "320": 0.15, "80, for the larger cell's form and saddle": 0.18}, "structures": {"about": "The cells are the host's r²SCAN ones. The atoms are those within 4.5 Å of the guest, in Å from it, as r²SCAN relaxed them. The saddle needn't lie beside the lowest form.", "space_group": "Ia-3 (206)", "conventional_cell_ang": [[9.835, 0.0, 0.0], [0.0, 9.835, 0.0], [0.0, 0.0, 9.835]], "supercell_ang": [[-9.835, 9.835, 9.835], [9.835, -9.835, 9.835], [9.835, 9.835, -9.835]], "lowest_form": ["Cu 0.00 0.00 0.00", "O -1.25 -0.92 -1.29", "O -0.92 1.29 1.25", "O 1.29 -1.25 0.92", "O 1.76 1.42 0.83", "O 1.42 -0.83 -1.76", "O -0.83 1.76 -1.42", "Sc -2.38 0.65 -0.28", "Sc 0.65 0.28 2.38", "Sc 0.28 -2.38 -0.65", "Sc -0.10 0.25 -2.77", "Sc 0.25 2.77 0.10", "Sc 2.77 -0.10 -0.25", "O -0.90 -0.81 3.17", "O -3.17 -0.90 0.81", "O -0.81 -3.17 0.90", "Sc -2.20 -2.20 2.20", "O 1.32 3.65 -1.42", "O 1.42 1.32 -3.65", "O 3.65 1.42 -1.32", "Sc 2.71 -2.22 2.22", "Sc -2.22 -2.22 -2.71", "Sc -2.22 2.71 2.22", "O 1.79 -0.92 3.64", "O -3.64 1.79 0.92", "O -0.92 -3.64 -1.79", "O 1.35 1.80 3.54", "O -3.54 1.35 -1.80", "O 1.80 -3.54 -1.35", "O 4.00 -0.82 1.27", "O -0.82 -1.27 -4.00", "O -1.27 4.00 0.82", "Sc 2.73 2.72 2.21", "Sc -2.21 2.73 -2.72", "Sc 2.72 -2.21 -2.73"], "highest_saddle": ["Cu 0.00 0.00 0.00", "O -1.88 0.45 -0.16", "O 0.53 -1.86 -0.28", "O 0.05 0.44 1.95", "Sc -1.08 -1.08 -1.83", "Sc 1.73 -0.99 1.39", "Sc -0.98 2.09 0.98", "O 0.34 0.44 -2.45", "O 2.61 0.03 -0.22", "O 0.37 2.64 -0.60", "Sc 1.91 1.58 -1.55", "O -2.21 -2.30 -0.62", "Sc -0.88 -3.00 0.91", "O 0.43 -2.28 2.43", "Sc -3.38 -0.89 0.56", "O -2.27 -1.82 2.07", "Sc -0.90 -0.89 3.38", "O 2.75 0.47 2.47", "O -2.36 0.07 -2.88", "O 0.05 -2.24 -3.01", "Sc -3.02 1.60 -1.54", "O 0.46 3.13 2.10", "O -2.32 3.14 -0.24", "Sc 1.21 1.59 3.38", "Sc 1.23 -3.38 -1.56", "Sc 1.57 -0.89 -3.65", "O 3.06 2.73 -0.15", "O 3.06 0.40 -2.92", "O -2.23 2.69 2.48", "Sc -0.91 1.23 -4.02", "Sc 4.02 1.22 0.92", "O 2.72 -2.28 -2.49", "Sc 1.56 4.04 0.56", "O 3.17 -2.23 2.04", "Sc 4.01 -0.90 -1.54", "O -1.85 2.74 -2.93", "Sc -0.90 4.05 -1.55"]}, "warnings_in_any_run_including_those_set_aside": {"cutoff_below_recommended": "The cutoff of 420 eV is below the recommended 500 eV.", "neb_end_point": "The first end point is at least 0.052 eV higher than another geometry on the same side of the energy maximum, so the barrier from this end point is underestimated."}, "run_times": ["a first look at one charge, with several r²SCAN relaxations side by side, in our DFT code (81 atoms): 270 s on 16 vCPUs (AMD EPYC).", "a stretch of the search, which is many r²SCAN relaxations and elastic bands, in our DFT code, 2 runs (81 to 321 atoms): 2,321 to 3,627 s each on 16 vCPUs (AMD EPYC).", "r²SCAN single point, in our DFT code, 2 runs (81 atoms): 24 to 31 s each on 16 vCPUs (AMD EPYC).", "r²SCAN single point, at the higher cutoff and on the finer mesh, in our DFT code, 5 runs (321 atoms): 161 to 222 s each on 16 vCPUs (AMD EPYC, Intel Xeon).", "relaxations in r²SCAN and then in HSE06, in our DFT code, 3 runs (81 atoms): 79 to 104 s each on 16 vCPUs (AMD EPYC).", "elastic bands in r²SCAN and then in HSE06, with their ends' relaxations, in our DFT code, 2 runs (81 atoms): 351 to 431 s each on 16 vCPUs (AMD EPYC).", "HSE06 single point, in our DFT code (81 atoms): 42 s on 16 vCPUs (AMD EPYC).", "r²SCAN single points that test a closed shell against spin-polarised states, in our DFT code, 3 runs (81 to 321 atoms): 72 to 452 s each on 16 vCPUs (AMD EPYC)."]}